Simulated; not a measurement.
{"formula": "TmPd2In", "space_group": "Fm-3m", "property": "phonon-limited electrical resistivity", "method": {"name": "Harmonic phonons and their coupling to the electrons by linear response in r²SCAN, without spin–orbit coupling, and then the Boltzmann equation, whose result our own script scales to the converged plasma energy", "program": "our DFT code", "known_error": "In our tests it gave 0.35 to 1.6 times the measured resistivities of 37 compounds, and typically 0.85 times, but no crystal in those tests has 4f moments."}, "notes": ["The mesh of phonons stands for a supercell 12 Å wide. The electrons' smearing of 0.4 eV, with which the phonons were calculated, can hide a weak charge-density wave. For the sums over the Fermi surface, the phonons and their coupling were interpolated onto a much denser mesh.", "The wire is a square one along an edge of the cubic cell, whose walls scatter every electron diffusely. Wires in other directions may differ: in our two tests on cubic metals, they gave up to 7% more in NiAl, and about twice as much in ReO₃.", "The 4f moments of Tm, which would scatter the carriers too, are left out.", "In our tests on 20 superconductors, λ in r²SCAN was typically 1.5 times the value inferred from experiment.", "The remaining notes are on the crystal's structure and ground state.", "Tm is calculated as trivalent, with its 4f electrons held in the core, so their moment and levels are left out. Its PAW file is pslibrary's, regenerated with an added f projector that was set by agreement with VASP."], "caution": "Some of these results are doubtful; see the notes after them.", "values": {"resistivity_300K_microohm_cm": 17, "resistivity_rise_300K_percent_per_K": 0.34, "resistivity_77K_microohm_cm": 3.8, "resistivity_of_8nm_wire_along_best_of_three_axes_300K_microohm_cm": 27, "current_weighted_mean_free_path_300K_nm": 6.5, "drude_lifetime_300K_fs": 7.5, "electronic_thermal_conductivity_by_wiedemann_franz_300K_W_per_m_K": 43, "plasma_energy_eV": 6.2, "root_mean_square_fermi_speed_1e6_m_per_s": 0.78, "states_of_both_spins_at_fermi_level_per_eV_per_atom": 0.45, "electron_phonon_coupling_lambda": 0.51, "transport_electron_phonon_coupling": 0.58, "phonon_energy_below_which_half_of_the_transport_coupling_lies_meV": 7.8, "phonon_energy_below_which_half_of_the_resistivity_at_77K_lies_meV": 6.9}, "structure": {"cell": {"a": 6.678}, "sites": [["Tm", "4a", 0, 0, 0], ["Pd", "8c", 0.25, 0.25, 0.25], ["In", "4b", 0.5, 0.5, 0.5]], "relaxed_in": "r²SCAN", "starting_structure": "a calculated one from the Materials Project"}, "ground_state": {"method": "r²SCAN", "program": "our DFT code", "energy_above_hull_meV_per_atom": 0, "magnetic_order_without_4f_moments": "none"}, "notes_on_the_results": {"notes": ["In μΩ cm, the resistivity is 1207 times the transport coupling, λ_tr, over the square of the plasma energy in eV, times 0.99 for how fully 300 K excites the phonons, and times 0.95 for the rest: the current favours the states that scatter least, and the bands change within kT of the Fermi level. The rise with temperature and the value at 77 K are by Ziman's formula, which at 77 K lay 10 to 80% above the full Boltzmann equation in our tests.", "The mean free path isn't scaled to the converged plasma energy, and its convergence with the mesh for the Fermi surface wasn't checked. With an eighth of the points on the mesh for the Fermi surface, the resistivity comes out 1% lower, and the wire's differs by 1%. The full mesh's density of states is within 3% of the converged one. The phonons' own mesh wasn't refined. At q = (0.5, 0.5, 0.5) in the reciprocal axes of the cell that is given, where a distortion would double the primitive cell, the phonons are merely interpolated, so an instability there could be missed.", "The remaining notes are on the crystal's structure and ground state.", "Learned potentials relaxed some other structures of this formula and put them higher, and DFT didn't calculate them, so one may still be lower."]}, "run_times": {"this_property": ["Our DFT code, r²SCAN single point (4 atoms, 5×5×5 k-mesh): 7 s on 4 vCPUs (Intel Xeon).", "Our DFT code, r²SCAN relaxation, 2 runs (4 atoms): 9 s (8×8×8 k-mesh, 3 steps) and 17 s (14×14×14 k-mesh, 2 steps) on 4 vCPUs (Intel Xeon).", "Our DFT code, r²SCAN DFPT electron–phonon coupling with its ground state, Boltzmann resistivity and Eliashberg equations (4 atoms, 432 k-points, 16-point q-mesh, 16,000-point fine k- and q-mesh): 19 min on 16 vCPUs (Intel Xeon).", "Together these used 5.0 vCPU-hours."]}}